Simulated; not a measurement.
{"formula": "Y2NiS", "space_group": "Cmcm", "property": "Bader charges", "method": {"name": "r²SCAN, with Bader's analysis of the density", "program": "our DFT code", "known_error": "In our tests on over 100 crystals, our DFT code's and VASP's mean charges of an element differed by 0.01 e in the median, and by about 0.3 e at most, in perchlorates, where our DFT code's match a calculation with all the electrons."}, "notes": ["Sites are numbered by element in the order of the structure's list, and are given only where an element's atoms differ by 0.05 e or more.", "A Bader charge is not an oxidation state: in a salt it's usually smaller, and in an alloy it also counts how the atoms share the space.", "Our own script averages the atoms' charges, and gives any maximum of the density on a bond between two like atoms of a non-metal or metalloid to those atoms.", "Electrons between the atoms, as in an electride, count as an atom's unless the density has a maximum there."], "structure": {"cell": {"a": 3.836, "b": 22.123, "c": 3.937}, "sites": [["Y", "4c", 0, 0.0665, 0.25], ["Y", "4c", 0, 0.3162, 0.25], ["Ni", "4c", 0, 0.4665, 0.25], ["S", "4c", 0, 0.1921, 0.25]], "relaxed_in": "r²SCAN", "starting_structure": "a calculated one from the Alexandria database"}, "values": {"mean_charges_e": {"Y": 1.62, "Ni": -1.54, "S": -1.7}, "charges_of_unlike_sites_e": {"Y1": 1.55, "Y2": 1.69}, "mean_basin_volumes_Å3": {"Y": 16.3, "Ni": 24.3, "S": 26.6}}, "ground_state": {"method": "r²SCAN", "program": "our DFT code", "energy_above_hull_meV_per_atom": 11, "magnetic_order": "none"}, "run_times": {"this_property": ["Our DFT code, r²SCAN single point with Bader charges (8 atoms, 640 k-points): 34 s on 4 vCPUs (AMD EPYC)."]}}